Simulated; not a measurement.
{"formula": "Ni6Rh5Cu", "space_group": "Cmmm", "property": "electric field gradients and quadrupole couplings", "method": {"name": "r²SCAN", "program": "our DFT code", "known_error": "In our tests on 74 crystals, none a known magnet or with a U, 83 quadrupole couplings lay typically 10% from the measured ones, but small ones can be far off, and in four salts with nearly degenerate d orbitals Fe's Mössbauer splittings were mostly 1.6 to 3 times too large."}, "notes": ["The gradients are for atoms at rest. Vzz is the tensor's principal value of largest size. A coupling is the size of eQVzz/h, for the isotope's tabulated quadrupole moment Q (Stone, IAEA, INDC(NDS)-0833, 2021). A site's number counts its element's sites in the structure's order.", "The gradients are those of the magnetic state, whose order, uneven filling of the orbitals or slight distortion can give a site a gradient or an asymmetry that the structure's symmetry forbids. Where it makes a site's atoms differ, the largest is given. An NQR line leaves out the hyperfine field of that order, which would split it.", "The remaining notes are on the crystal's structure and ground state.", "r²SCAN can give a metal moments that are too large, or that the real one lacks, and can choose the wrong order."], "caution": "Some of these results are doubtful; see the notes after them.", "structure": {"cell": {"a": 3.678, "b": 11.042, "c": 7.222}, "sites": [["Ni", "4k", 0, 0, 0.2521], ["Ni", "8n", 0, 0.3344, 0.2513], ["Rh", "2b", 0.5, 0, 0], ["Rh", "4i", 0, 0.1673, 0], ["Rh", "4j", 0, 0.1655, 0.5], ["Cu", "2c", 0.5, 0, 0.5]], "relaxed_in": "r²SCAN", "starting_structure": "a calculated one from the Alexandria database"}, "values": {"sites": {"Ni1": {"Vzz_1e21_V_per_m2": -2.87, "asymmetry": 0.51, "isotope": "61Ni", "quadrupole_coupling_size_MHz": 11.2, "highest_NQR_line_MHz": 5.85}, "Ni2": {"Vzz_1e21_V_per_m2": -2.45, "asymmetry": 0.21, "isotope": "61Ni", "quadrupole_coupling_size_MHz": 9.6, "highest_NQR_line_MHz": 4.84}, "Rh1": {"Vzz_1e21_V_per_m2": -1.33, "asymmetry": 0.55}, "Rh2": {"Vzz_1e21_V_per_m2": null}, "Rh3": {"Vzz_1e21_V_per_m2": 0.92, "asymmetry": 0.76}, "Cu": {"Vzz_1e21_V_per_m2": 1.01, "asymmetry": 0.97, "isotope": "63Cu", "quadrupole_coupling_size_MHz": 5.39, "highest_NQR_line_MHz": 3.09}}}, "ground_state": {"method": "r²SCAN", "program": "our DFT code", "energy_above_hull_meV_per_atom": 33, "magnetic_order": "ferromagnetic"}, "notes_on_the_results": {"notes": ["In 10²¹ V/m², Vzz comes out as +0.42 (asymmetry 0.22) at Rh2. That isn't given as a value, since it changes much with the k-points.", "At Cu, a coarser mesh of k-points changes the gradient by 6%.", "By Löwdin's projections, Cu's d orbitals hold 9.73 electrons, and dxy + dx²−y² − (dxz + dyz)/2 − dz² is −0.03, with z along the axis of Vzz. These counts move charge from anions to cations, so they compare only between sites with like neighbours, and to about 0.03 electron. A positive imbalance makes Vzz more positive, but uneven p orbitals, which aren't counted, often outweigh it.", "The gradient at Ni1 and Ni2 is less sure than the known error says. In our repeats of gradients over 0.3 × 10²¹ V/m² that passed our other checks, our DFT code's and VASP's sizes differed by over a quarter at 17 of 48 sites of Ni and 12 of 44 of Ir, against 4% of all others.", "At Ni1, Ni2, Rh1 and Rh3, a coarser mesh of k-points may change the gradient by up to a quarter, or by 0.04 × 10²¹ V/m² where it is small.", "Where the asymmetry is near 1, Vzz's sign and axis say little.", "The remaining notes are on the crystal's structure and ground state.", "The ground state leaves out spin–orbit coupling, which is strong on Rh, and can change or remove the moments, and with them the order and any gap."]}, "run_times": {"this_property": ["Our DFT code, r²SCAN single point with electric field gradients, 2 runs (12 atoms, spin-polarised): 73 s (600 k-points) and 2.8 min (1,344 k-points) on 16 vCPUs (Intel Xeon).", "Our DFT code, r²SCAN single point (12 atoms, 600 k-points, spin-polarised): 95 s on 16 vCPUs (Intel Xeon).", "Together these used 89 vCPU-minutes."]}}